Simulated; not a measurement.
{"material": "Sc₃CoC₄ on InAlP₂(001)", "family": "metallic compounds on III–V and II–VI semiconductors", "design": {"semiconductor": "InAlP2", "face": "(001)", "contact": "Sc3CoC4"}, "name": "Sc₃CoC₄ on InAlP₂(001)", "semiconductor": "InAlP2", "semiconductor_face": "(001)", "contact": "Sc3CoC4", "contact_structure": "relaxed from COD 4109719", "contact_space_group": "Immm", "spin": "none, so any magnetic order is left out", "terminating_element": null, "segregated_element": null, "method": "Periodic cells of alternating semiconductor and contact, each with two interfaces and its own orientation of the contact, which takes the strain. The learned potential PET-MAD chose each cell's endings and arrangement. Our DFT code then relaxed all but the semiconductor's middle in r²SCAN (PAW, 480 eV). A barrier joins r²SCAN's Fermi level to the bulk's HSE06 band edges through the electrostatic potential in that middle, with spin–orbit coupling in the valence edge. It and the interface energy are means of the cell's two interfaces. The interface energy is against the bulk semiconductor and the strained contact, whose strain energy is the learned potential's, at the chemical potentials given, and against the pure element for any added atoms. A relaxation has settled once its forces are under 0.12 eV/Å and the next step promises under 0.03 eV, or once they are under 0.35 eV/Å and two steps have gained under 0.03 eV.", "check_against_measurements": {"summary": "This method failed its comparison with measurements on such contacts. Against 47 published barriers of cleanly laid contacts on III–V crystals, nearly all pure metals and two on an antimony-covered face, it was 0.30 eV off (root mean square), and 0.19 eV too low on average. The difference between two contacts on one crystal was 0.22 eV off, which is worse than the 0.17 eV of predicting none, though the difference between two semiconductors under one metal did beat that. These compounds, the ordered alloys and interface energies are unchecked. So these values are this method's, and aren't known to be a real contact's.", "properties": {}}, "notes": ["every interface is clean and at 0 K; the search lets the outer 3 to 4 Å of each crystal mix, which for a reactive metal can take up most or all of the contact, as that may be only 11 Å thick", "the search is short and can miss the lowest arrangement, and the barriers have no image lowering or band bending", "the k-mesh is shifted to leave out the zone's centre, so states at a band's very edge aren't sampled; a negative barrier means that the Fermi level lies in the band, and its size is rough", "VASP supplied the band edges' small steps from the k-mesh to the true extrema, and the spin–orbit shift", "InAlP₂ is an ordered crystal, which stands for the alloy with equal parts"], "caution": "Some of these results are doubtful; see the notes after them.", "electron_barrier_eV": 0.74, "hole_barrier_eV": 1.49, "hse06_band_gap_eV": 2.23, "interface_energy_J_per_m2": -0.45, "values_are": "means over the cells", "cells_without_a_result": 0, "barrier_standard_error_eV": 0.22, "barrier_standard_error_is": "from the difference between a cell's two interfaces", "chemical_potentials_against_the_elements_eV": {"In": -0.73, "Al": -0.73, "P": -0.37, "Sc": -0.54, "Co": -1.63, "C": -0.41}, "cells": [{"contact_face": "(101)", "contact_strains_percent": [2.3, -2.0], "area_angstrom2": 80.5, "formula": "C36Al24Co9In20P51Sc38", "electron_barrier_eV": 0.74, "hole_barrier_eV": 1.49, "interface_energy_J_per_m2": -0.45, "rough_electron_barriers_at_the_semiconductors_upper_and_lower_faces_from_the_field_in_its_middle_eV": [0.52, 0.96], "k_mesh": [4, 4, 1], "largest_force_eV_per_angstrom": 0.093, "relaxation_settled": true, "thickest_mixed_layer_angstrom": 1.7, "contact_atoms": 83, "contact_atoms_over_3.6_angstrom_from_the_semiconductors": 52, "structure_from_the_learned_potential": {"lattice_angstrom": [[4.012, 8.024, 0.0], [-8.024, 4.012, 0.0], [-2.733, -3.234, 39.359]], "species": ["Sc", "Sc", "Sc", "C", "C", "C", "C", "C", "C", "Co", "Co", "Co", "C", "C", "C", "C", "C", "C", "Sc", "Sc", "Sc", "Sc", "Sc", "Sc", "Sc", "Sc", "Sc", "P", "P", "P", "P", "P", "Sc", "Al", "Al", "Al", "Al", "P", "P", "P", "P", "P", "In", "In", "In", "In", "In", "P", "P", "P", "P", "P", "Al", "Al", "Al", "Al", "Al", "P", "P", "P", "P", "P", "In", "In", "In", "In", "In", "P", "P", "P", "P", "P", "Al", "Al", "Al", "Al", "Al", "P", "P", "P", "P", "P", "In", "In", "In", "In", "In", "P", "P", "P", "P", "P", "Al", "Al", "Al", "Al", "Al", "P", "P", "P", "P", "P", "In", "In", "In", "In", "In", "P", "P", "P", "P", "P", "Al", "Al", "Al", "Al", "Sc", "Al", "P", "P", "P", "P", "P", "P", "Sc", "Sc", "Sc", "Sc", "Sc", "Sc", "Sc", "Sc", "Sc", "C", "C", "C", "C", "C", "C", "Co", "Co", "Co", "C", "C", "C", "C", "C", "C", "Sc", "Sc", "Sc", "Sc", "Sc", "Sc", "Sc", "Sc", "Sc", "C", "C", "C", "C", "C", "C", "Co", "Co", "Co", "C", "C", "C", "C", "C", "C", "Sc", "Sc", "Sc", "Sc", "Sc", "Sc"], "cartesian_positions_angstrom": [[-1.884, 1.3, -17.362], [-5.909, 6.668, -17.364], [-1.925, 7.971, -17.36], [-1.899, 10.298, -16.789], [2.115, 4.967, -16.743], [-3.291, 3.165, -16.76], [0.723, 4.497, -16.73], [-3.299, 9.844, -16.729], [-1.903, 3.617, -16.693], [2.967, 6.769, -16.366], [-5.052, 4.098, -16.34], [-1.049, 5.399, -16.259], [-4.22, 5.905, -15.95], [-6.831, 5.013, -15.928], [-2.822, 6.339, -15.896], [-0.203, 7.199, -15.882], [1.21, 7.662, -15.864], [-0.201, 0.502, -15.867], [-0.177, 9.508, -15.548], [-0.19, 2.834, -15.445], [-4.202, 8.237, -15.394], [-2.799, 10.993, -14.817], [-3.017, 4.308, -14.74], [1.174, 5.626, -14.732], [-5.706, 5.848, -14.161], [-1.61, 7.073, -14.089], [2.38, 8.405, -14.074], [-4.491, 10.171, -13.05], [0.019, 9.926, -13.001], [0.019, 2.105, -12.813], [-3.612, 5.907, -12.699], [0.051, 6.076, -12.485], [-4.08, 8.129, -11.552], [0.007, 0.024, -11.499], [-3.967, 3.881, -11.487], [-0.065, 4.01, -11.35], [0.074, 8.106, -11.322], [-6.003, 3.971, -10.211], [-1.941, 8.115, -10.093], [2.094, 8.075, -10.077], [-2.063, 3.96, -10.07], [1.895, 3.984, -10.038], [-2.013, 6.05, -8.602], [-6.011, 5.972, -8.57], [1.978, 6.02, -8.547], [-2.009, 10.065, -8.52], [-1.98, 2.017, -8.473], [-0.005, 10.036, -6.977], [-4.004, 6.013, -7.017], [-4.028, 10.037, -6.998], [0.038, 1.994, -6.974], [-0.027, 6.024, -7.004], [-4.012, 4.012, -5.692], [-4.012, 8.024, -5.692], [0.0, 0.0, -5.692], [0.0, 4.012, -5.692], [0.0, 8.024, -5.692], [-6.018, 4.012, -4.398], [2.006, 4.012, -4.398], [2.006, 8.024, -4.398], [-2.006, 4.012, -4.398], [-2.006, 8.024, -4.398], [-2.006, 10.03, -2.846], [-6.018, 6.018, -2.846], [2.006, 6.018, -2.846], [-2.006, 2.006, -2.846], [-2.006, 6.018, -2.846], [0.0, 10.03, -1.294], [-4.012, 6.018, -1.294], [-4.012, 10.03, -1.294], [0.0, 2.006, -1.294], [0.0, 6.018, -1.294], [-4.012, 4.012, 0.0], [-4.012, 8.024, 0.0], [0.0, 0.0, 0.0], [0.0, 4.012, 0.0], [0.0, 8.024, 0.0], [-6.018, 4.012, 1.294], [2.006, 4.012, 1.294], [2.006, 8.024, 1.294], [-2.006, 4.012, 1.294], [-2.006, 8.024, 1.294], [-2.006, 10.03, 2.846], [-6.018, 6.018, 2.846], [2.006, 6.018, 2.846], [-2.006, 2.006, 2.846], [-2.006, 6.018, 2.846], [0.0, 10.03, 4.398], [-4.012, 6.018, 4.398], [-4.012, 10.03, 4.398], [0.0, 2.006, 4.398], [0.0, 6.018, 4.398], [-4.012, 4.012, 5.692], [-4.012, 8.024, 5.692], [0.0, 0.0, 5.692], [0.0, 4.012, 5.692], [0.0, 8.024, 5.692], [-6.018, 4.0, 6.974], [1.972, 3.923, 6.945], [2.004, 8.097, 7.029], [-1.981, 3.956, 7.087], [-1.982, 8.058, 6.96], [1.983, 5.968, 8.36], [-1.931, 6.075, 8.489], [-1.974, 10.05, 8.532], [-6.048, 5.961, 8.548], [-2.042, 1.982, 8.776], [-4.068, 9.808, 9.853], [-3.967, 6.035, 9.979], [0.082, 6.26, 10.127], [-4.155, 2.108, 10.305], [0.131, 2.005, 10.299], [0.088, 4.183, 11.275], [-4.036, 7.946, 11.359], [-3.749, 4.238, 11.435], [-0.417, 8.133, 11.652], [2.629, 6.927, 11.68], [-7.256, 5.27, 12.617], [-3.132, 10.91, 12.649], [-1.782, 3.81, 12.636], [2.023, 4.546, 12.707], [-2.279, 7.482, 12.948], [-4.87, 5.004, 13.372], [1.111, 8.332, 13.438], [-3.865, 2.622, 14.146], [-3.82, 9.089, 14.262], [0.108, 3.685, 14.321], [-2.518, 5.282, 14.752], [1.534, 6.312, 14.936], [-6.602, 3.794, 14.989], [-1.13, 7.974, 15.412], [-1.285, 1.223, 15.466], [-5.282, 6.555, 15.522], [-2.65, 3.159, 15.961], [-1.209, 10.262, 15.967], [-2.596, 9.754, 16.048], [-1.266, 3.573, 16.06], [1.388, 4.373, 16.101], [-5.23, 8.845, 16.099], [-0.396, 5.372, 16.403], [-4.395, 10.693, 16.491], [-4.366, 4.032, 16.485], [-2.136, 6.33, 16.783], [-3.53, 5.847, 16.804], [1.864, 7.622, 16.848], [0.481, 7.168, 16.844], [-6.175, 4.971, 16.894], [-7.581, 4.506, 16.912], [-3.502, 8.14, 17.453], [0.476, 9.508, 17.468], [0.441, 2.787, 17.493], [1.766, 5.556, 18.101], [-2.228, 10.926, 18.08], [-2.23, 4.272, 18.074], [3.068, 8.346, 18.728], [-4.935, 5.679, 18.718], [-0.918, 7.01, 18.702], [-2.317, 2.21, 19.321], [1.706, 3.526, 19.341], [-2.303, 8.878, 19.327], [-4.959, 7.993, 19.33], [-0.94, 9.332, 19.316], [-0.958, 2.653, 19.36], [-4.085, 3.124, 19.709], [-0.083, 4.446, 19.766], [-4.085, 9.801, 19.725], [-3.219, 4.918, 20.144], [0.789, 6.265, 20.153], [-3.218, 11.606, 20.137], [2.151, 6.716, 20.146], [-5.873, 4.036, 20.139], [-1.857, 5.37, 20.156], [0.773, 8.592, 20.767], [0.776, 1.9, 20.757], [-3.23, 7.246, 20.731], [2.093, 4.665, 21.4], [-1.913, 10.005, 21.392], [-1.95, 3.322, 21.423]]}, "structure_relaxed_in_r2scan": {"lattice_angstrom": [[4.012, 8.024, 0.0], [-8.024, 4.012, 0.0], [-2.7, -3.218, 39.4]], "species": ["Sc", "Sc", "Sc", "C", "C", "C", "C", "C", "C", "Co", "Co", "Co", "C", "C", "C", "C", "C", "C", "Sc", "Sc", "Sc", "Sc", "Sc", "Sc", "Sc", "Sc", "Sc", "P", "P", "P", "P", "P", "Sc", "Al", "Al", "Al", "Al", "P", "P", "P", "P", "P", "In", "In", "In", "In", "In", "P", "P", "P", "P", "P", "Al", "Al", "Al", "Al", "Al", "P", "P", "P", "P", "P", "In", "In", "In", "In", "In", "P", "P", "P", "P", "P", "Al", "Al", "Al", "Al", "Al", "P", "P", "P", "P", "P", "In", "In", "In", "In", "In", "P", "P", "P", "P", "P", "Al", "Al", "Al", "Al", "Al", "P", "P", "P", "P", "P", "In", "In", "In", "In", "In", "P", "P", "P", "P", "P", "Al", "Al", "Al", "Al", "Sc", "Al", "P", "P", "P", "P", "P", "P", "Sc", "Sc", "Sc", "Sc", "Sc", "Sc", "Sc", "Sc", "Sc", "C", "C", "C", "C", "C", "C", "Co", "Co", "Co", "C", "C", "C", "C", "C", "C", "Sc", "Sc", "Sc", "Sc", "Sc", "Sc", "Sc", "Sc", "Sc", "C", "C", "C", "C", "C", "C", "Co", "Co", "Co", "C", "C", "C", "C", "C", "C", "Sc", "Sc", "Sc", "Sc", "Sc", "Sc"], "cartesian_positions_angstrom": [[-1.908, 1.242, -17.361], [-5.92, 6.608, -17.362], [-1.944, 7.924, -17.358], [-1.942, 10.263, -16.815], [2.093, 4.924, -16.77], [-3.308, 3.117, -16.751], [0.721, 4.456, -16.73], [-3.324, 9.802, -16.749], [-1.933, 3.562, -16.684], [2.954, 6.71, -16.317], [-5.08, 4.024, -16.278], [-1.058, 5.332, -16.222], [-4.221, 5.833, -15.967], [-6.861, 4.933, -15.92], [-2.846, 6.267, -15.941], [-0.189, 7.143, -15.914], [1.185, 7.611, -15.877], [-0.208, 0.457, -15.887], [-0.233, 9.456, -15.502], [-0.178, 2.8, -15.407], [-4.214, 8.134, -15.369], [-2.847, 10.867, -14.803], [-3.036, 4.257, -14.718], [1.199, 5.561, -14.727], [-5.741, 5.774, -14.111], [-1.598, 7.005, -14.101], [2.348, 8.372, -14.012], [-4.517, 10.297, -12.943], [0.072, 9.965, -12.984], [-0.023, 2.111, -12.791], [-3.602, 5.898, -12.709], [0.081, 6.117, -12.473], [-4.06, 8.171, -11.654], [0.015, 0.068, -11.435], [-3.936, 3.885, -11.462], [-0.022, 4.038, -11.361], [0.094, 8.131, -11.309], [-5.975, 3.997, -10.194], [-1.948, 8.124, -10.122], [2.095, 8.107, -10.034], [-2.023, 3.989, -10.07], [1.949, 3.997, -10.068], [-2.003, 6.072, -8.609], [-5.989, 5.994, -8.574], [1.995, 6.028, -8.559], [-2.003, 10.068, -8.537], [-1.972, 2.045, -8.462], [-0.003, 10.041, -6.97], [-3.991, 6.019, -7.006], [-4.017, 10.038, -6.992], [0.053, 2.002, -6.966], [-0.015, 6.025, -7.002], [-4.012, 4.012, -5.692], [-4.012, 8.024, -5.692], [0.0, 0.0, -5.692], [0.0, 4.012, -5.692], [0.0, 8.024, -5.692], [-6.018, 4.012, -4.398], [2.006, 4.012, -4.398], [2.006, 8.024, -4.398], [-2.006, 4.012, -4.398], [-2.006, 8.024, -4.398], [-2.006, 10.03, -2.846], [-6.018, 6.018, -2.846], [2.006, 6.018, -2.846], [-2.006, 2.006, -2.846], [-2.006, 6.018, -2.846], [0.0, 10.03, -1.294], [-4.012, 6.018, -1.294], [-4.012, 10.03, -1.294], [0.0, 2.006, -1.294], [0.0, 6.018, -1.294], [-4.012, 4.012, 0.0], [-4.012, 8.024, 0.0], [0.0, 0.0, 0.0], [0.0, 4.012, 0.0], [0.0, 8.024, 0.0], [-6.018, 4.012, 1.294], [2.006, 4.012, 1.294], [2.006, 8.024, 1.294], [-2.006, 4.012, 1.294], [-2.006, 8.024, 1.294], [-2.006, 10.03, 2.846], [-6.018, 6.018, 2.846], [2.006, 6.018, 2.846], [-2.006, 2.006, 2.846], [-2.006, 6.018, 2.846], [0.0, 10.03, 4.398], [-4.012, 6.018, 4.398], [-4.012, 10.03, 4.398], [0.0, 2.006, 4.398], [0.0, 6.018, 4.398], [-4.012, 4.012, 5.692], [-4.012, 8.024, 5.692], [0.0, 0.0, 5.692], [0.0, 4.012, 5.692], [0.0, 8.024, 5.692], [-6.019, 4.009, 6.972], [1.973, 3.928, 6.94], [2.005, 8.092, 7.02], [-1.987, 3.969, 7.068], [-1.983, 8.07, 6.959], [1.983, 5.971, 8.377], [-1.937, 6.082, 8.485], [-1.971, 10.063, 8.543], [-6.054, 5.972, 8.553], [-2.023, 1.988, 8.755], [-4.067, 9.812, 9.865], [-3.966, 6.044, 9.973], [0.069, 6.247, 10.13], [-4.131, 2.088, 10.291], [0.118, 2.038, 10.29], [0.08, 4.186, 11.29], [-4.038, 7.948, 11.358], [-3.776, 4.22, 11.398], [-0.412, 8.122, 11.639], [2.643, 6.951, 11.71], [-7.246, 5.349, 12.628], [-3.106, 10.971, 12.655], [-1.815, 3.826, 12.642], [2.035, 4.546, 12.725], [-2.272, 7.514, 12.93], [-4.896, 5.044, 13.3], [1.107, 8.372, 13.419], [-3.901, 2.639, 14.127], [-3.797, 9.141, 14.245], [0.075, 3.735, 14.316], [-2.563, 5.292, 14.768], [1.535, 6.338, 14.929], [-6.568, 3.829, 14.998], [-1.14, 7.972, 15.414], [-1.276, 1.233, 15.423], [-5.306, 6.58, 15.495], [-2.657, 3.163, 15.99], [-1.217, 10.271, 16.0], [-2.585, 9.784, 16.062], [-1.294, 3.574, 16.071], [1.392, 4.398, 16.098], [-5.237, 8.865, 16.087], [-0.393, 5.381, 16.371], [-4.394, 10.714, 16.448], [-4.384, 4.052, 16.466], [-2.14, 6.327, 16.788], [-3.536, 5.865, 16.784], [1.871, 7.629, 16.836], [0.494, 7.173, 16.847], [-6.178, 4.983, 16.896], [-7.571, 4.51, 16.894], [-3.515, 8.151, 17.464], [0.485, 9.516, 17.486], [0.441, 2.801, 17.5], [1.775, 5.553, 18.115], [-2.218, 10.925, 18.116], [-2.238, 4.27, 18.101], [3.079, 8.328, 18.748], [-4.932, 5.67, 18.741], [-0.915, 7.001, 18.72], [-2.308, 2.194, 19.353], [1.71, 3.516, 19.351], [-2.297, 8.866, 19.342], [-4.951, 7.983, 19.342], [-0.933, 9.321, 19.345], [-0.951, 2.647, 19.36], [-4.077, 3.105, 19.745], [-0.077, 4.438, 19.761], [-4.077, 9.784, 19.743], [-3.212, 4.899, 20.164], [0.798, 6.24, 20.167], [-3.208, 11.586, 20.156], [2.166, 6.692, 20.172], [-5.857, 4.016, 20.173], [-1.844, 5.355, 20.172], [0.786, 8.564, 20.787], [0.782, 1.879, 20.773], [-3.222, 7.225, 20.764], [2.095, 4.645, 21.398], [-1.908, 9.983, 21.402], [-1.931, 3.307, 21.426]]}}], "notes_on_the_results": {"notes": ["in cell 1 the two interfaces together are rich in the semiconductor's anions, as the search could choose among a face's endings and add atoms; a real contact with fewer to draw on could have another barrier", "the chemical potentials given are in the middle of the range that the two crystals allow; the search could add or remove atoms at those, as if from a reservoir, and the interface energy includes what that gained; had the two crystals been their only source, with pure elements left over, the same cells would give about 1.3 J/m², or less if those elements reacted in turn", "in its cell the two crystals have mixed, so the interface isn't abrupt: the barrier there is that of the mixed layer found, and not of the contact's own crystal and face, and the interface energy includes the heat of that reaction, as far as this thin cell and short search let it go"]}, "run_times": ["structure search with the learned potential PET-MAD, 4 runs (159 to 244 atoms): 902 to 1,793 s each on 16 vCPUs (AMD EPYC).", "r²SCAN relaxation in our DFT code (178 atoms): 206 s on 16 vCPUs (AMD EPYC).", "r²SCAN single point in our DFT code (178 atoms): 1,534 s on 16 vCPUs (AMD EPYC)."]}